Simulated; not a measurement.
{"formula": "LaPd2Cu", "space_group": "R-3m", "property": "plasma frequency and Fermi velocity", "method": {"name": "r²SCAN", "program": "The DFT code and BoltzTraP2 26.3.1", "known_error": "In our tests on 28 metals, its plasma frequencies missed the measured ones by 13% in the median and were mostly too high, most of all in the magnets Fe and FeSn, at 1.7 and 2.6 times the measured."}, "notes": ["BoltzTraP2 interpolated the bands from 280 irreducible k-points. The sums over the Fermi surface are at 300 K, without spin–orbit coupling. The plasma frequency is Drude's, unscreened. All electrons are taken to have one mean free path λ, which isn't calculated. Correlations that make electrons heavier are left out."], "structure": {"cell": {"a": 4.356, "c": 14.517}, "sites": [["La", "3a", 0, 0, 0], ["Pd", "6c", 0, 0, 0.2087], ["Cu", "3b", 0, 0, 0.5]], "relaxed_in": "r²SCAN", "starting_structure": "a calculated one from the Alexandria database"}, "values": {"plasma_frequency_eV": 4.6, "rms_fermi_velocity_1e5_m_per_s": 6.1, "resistivity_times_mean_free_path_1e-16_ohm_m2": 14.8, "lowest_plasma_frequency_eV": 3.53, "highest_plasma_frequency_eV": 5.05, "resistivity_times_mean_free_path_along_best_axis_1e-16_ohm_m2": 12.6, "resistivity_times_mean_free_path_along_worst_axis_1e-16_ohm_m2": 22.3}, "ground_state": {"method": "r²SCAN", "program": "dft", "energy_above_hull_meV_per_atom": 75, "magnetic_order": "none"}, "notes_on_the_results": {"notes": ["The plasma frequency is 5.05 eV in the ab plane and 3.53 along c, with a root mean square of 4.60. On their own k-mesh, these sums have 0.43 states per eV and atom at the Fermi level.", "The resistivity times λ is 12.6 × 10⁻¹⁶ Ω m² in the ab plane and 22.3 along c, with a harmonic mean of 14.8.", "The remaining notes are on the crystal's structure and ground state.", "Another structure of this formula, one from Alexandria in space group Pnma, lies 53 meV per atom below the crystal."]}, "run_times": {"this_property": ["r²SCAN single point with band energies, 3 runs (4 atoms, 675 k-points): from 15 s (bands at 146 k-points) to 27 s (bands at 320 k-points) on 4 vCPUs (Intel Xeon), summing to 62 s.", "BoltzTraP2, band interpolation and Boltzmann transport, 2 runs (4 atoms, 2 bands): 6 s (146 irreducible k-points) and 6 s (280 irreducible k-points) on 4 vCPUs (AMD EPYC).", "Together these used 4.9 vCPU-minutes."]}}